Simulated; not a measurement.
{"formula": "RbVO2(HPO4)", "space_group": "Pbca", "property": "spin–orbit splittings at the band edges", "method": {"name": "r²SCAN with spin–orbit coupling", "program": "dft", "known_error": "In our tests on 11 semiconductors with no atom heavier than tellurium, r²SCAN's split-off energies were typically 5% under the measured ones (in Carrier and Wei, arXiv:cond-mat/0403409), while its gaps are usually too narrow, and its spin splittings have had only one test against measurement (Sakano et al., arXiv:1205.3005)."}, "notes": ["The bands, and so the gap, were made self-consistent with spin–orbit coupling, with no atom moved.", "The crystal has an inversion, which with time reversal keeps every level twofold, so no band's spins are split.", "The remaining notes are on the crystal's structure and ground state.", "In a chromate or an alkali metal's vanadate, the gap in r²SCAN can be too wide, as four were by 15 to 23% in our tests."], "structure": {"cell": {"a": 6.739, "b": 9.41, "c": 17.537}, "sites": [["Rb", "8c", 0.2332, 0.1885, 0.1039], ["V", "8c", 0.0195, 0.5441, 0.7575], ["H", "8c", 0.2237, 0.1056, 0.4509], ["P", "8c", 0.2039, 0.1069, 0.9023], ["O", "8c", 0.0263, 0.1233, 0.2697], ["O", "8c", 0.0331, 0.0528, 0.8512], ["O", "8c", 0.1022, 0.6167, 0.8549], ["O", "8c", 0.1521, 0.2434, 0.9415], ["O", "8c", 0.2229, 0.0981, 0.7253], ["O", "8c", 0.2361, -0.006, 0.9669]], "relaxed_in": "r²SCAN", "starting_structure": "a calculated one from the Materials Project"}, "values": {"r²SCAN_gap_without_the_coupling_eV": 2.59, "r²SCAN_gap_with_the_coupling_eV": 2.59, "valence_top_at": "Γ", "conduction_bottom_at": "Γ", "valence_spin_splitting_meV": 0, "valence_spin_splitting_coefficient_α_eV_Å": 0, "conduction_spin_splitting_meV": 0, "conduction_spin_splitting_coefficient_α_eV_Å": 0}, "ground_state": {"method": "r²SCAN", "program": "dft", "energy_above_hull_meV_per_atom": 0, "magnetic_order": "none"}, "notes_on_the_results": {"notes": ["Without the coupling, neither edge is a threefold level that lies clear of the other bands, so no split-off energy is given."]}, "run_times": {"this_property": ["r²SCAN+SOC single point with band energies (80 atoms, 8 k-points, with a search for the band edges over many further k-points): 1.7 min on 16 vCPUs (Intel Xeon)."]}}